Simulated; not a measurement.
{"property": "hyperfine couplings of a paramagnetic defect, as ESR and ENDOR would see them", "host": "diamond", "formula": "C", "defect": "an interstitial C next to an interstitial H", "symbol": "C_i–H_i", "charge": 0, "spin_S": "1/2", "method": "Every coupling is calculated by DFT, and not measured, in the plane-wave PAW program VASP 6.6.1 (a patched build), with the tensors as in Szász, Hornos, Marsman and Gali (Phys. Rev. B 88, 075202). Each is under its method's name: the screened hybrid HSE06; DD-PBE0, an unscreened hybrid with a share of 1/ε∞ = 0.173 of exact exchange (with ε∞ from r²SCAN in our DFT code); the meta-GGA r²SCAN; or the GGA PBEsol. With less exact exchange a trapped carrier tends to spread further. The cell has 216 sites, on r²SCAN's lattice from our DFT code, with the Γ point alone, a cutoff of 400 eV and the PAW files C and H. The starting structure and the spin came from an earlier search over sites, shapes and spins, in r²SCAN and HSE06 in our DFT code. HSE06 relaxed it at that spin, aiming at forces under 0.05 eV/Å. Each method was then made self-consistent at that one structure and spin, from HSE06's orbitals. The contact term includes VASP's perturbative term for the core's polarisation at C, which VASP finds with a GGA's potential in every method. The calculation is scalar-relativistic, with no spin–orbit coupling, and so has no g shift and no orbital term. It has no vibrations either. Nuclear spins, moments and abundances are from EasySpin's table, after Stone (IAEA INDC(NDS)-0658 and 0650).", "lab_check": "For nuclei other than transition-metal guests' own, the method passed its check against 73 measured couplings of 45 centres: HSE06's median error in a coupling's size was 7%, with 65 within 30%. DD-PBE0's was 7%, r²SCAN's 10% and PBEsol's 19%. HSE06's median error in 16 measured quadrupole couplings' sizes was 8%, and 58 of 71 centres had the point group of their source's model. Signs weren't checked, and many of the measured values were read from abstracts or from others' tables. Another 8 measured centres have no finished calculation.", "known_error": "In tests in HSE06 on a few centres, the largest coupling of the atom with the most spin changed by up to 7% in a cell twice as large (5 centres, in SiC, AlN, Si₃N₄ and HfO₂), by up to 3% with a higher cutoff and finer grids (9 centres), and by under 1% when relaxed further (10). In the first two of those tests, weaker couplings changed by up to 11% and 6%. All of those were at the Γ point. For five more centres in smaller cells of InGaZnO₄, In₂O₃ and ZnO, three of them at a mean-value point, the higher cutoff and finer grids changed none by over 4%. In narrower gaps the spin reaches further, and the errors are larger: for Se⁺ in Si, in PBEsol, 512 sites on a mesh changed the nearest Si's coupling by about 20%, and a weaker one by over a factor of two. Each PAW file was tested on a few small radicals or free ions, against all-electron X2C in PySCF in the same functional, with the coupling's operator by our own code. Each isotope below has VASP's error in a for the worst test with s-like spin, and for the worst with pure p or d spin, whose a comes from polarisation alone, where there was such a test. Those errors are percentages of the all-electron HSE06 value, and a positive one lies on the side away from zero. With p or d spin, much of r²SCAN's and PBEsol's difference from HSE06 in a is this error in the core's treatment, so b and the atoms' spins compare the functionals more fairly. The field gradients weren't tested in that way. Quadrupole couplings of B, Zn, Ga, Ge and In may be somewhat off. Searching 61 defects again, with three times the random moves, found a lower state at 7 of their 183 stable charges (4%).", "definitions": "Couplings are for H = S·A·I, with the state's whole spin S, and include the sign of the isotope's magnetic moment. The isotropic part a is the contact term. The axial part b is half of the dipolar principal value of largest size, so an axial tensor has a + 2b along its axis and a − b across it. At g = 2, 28.0 MHz splits a line by 1 mT. Vzz is the electric field gradient's principal value of largest size, and η is |Vxx − Vyy|/|Vzz|. In the methods other than HSE06, b and Vzz are from the principal values whose axes lie nearest to HSE06's. An atom's spin is the net spin, in electrons, of all the space that is nearer to it than to any other atom, so a vacancy's is shared among its neighbours. The parts by angular momentum are those within its PAW sphere, which misses much of a diffuse orbital and can take in some of a neighbour's. Places are in Å from the defect's middle. They and the axes are in the Cartesian frame of the primitive cell below. A small v is a vacancy.", "structure_in_HSE06": {"in_words": "One H lies between the sites, with 1 C at 1.01 Å. One C lies 0.68 Å from a 4-fold site of C, with 1 H at 1.01 Å and 3 C at 1.32 to 1.44 Å. Those two atoms are 1.01 Å apart. Of the host's other atoms, these have drawn apart: C–C from 1.54 to 2.23 Å and C–C from 1.54 to 2.23 Å.", "atoms_as_element_x_y_z_spin": ["C 0.20 0.41 0.20 0.00", "H -0.51 0.48 -0.51 0.00", "C 0.31 -0.89 0.31 0.67", "C 1.30 0.88 -0.62 0.04", "C -0.62 0.88 1.30 0.04", "C -1.46 -0.30 -1.46 0.00", "C 0.36 1.65 -1.53 0.00", "C -1.53 1.65 0.36 0.00", "C -0.55 0.65 -2.36 0.00", "C -2.36 0.65 -0.55 0.00", "C -0.63 -1.41 -0.63 0.00", "C -0.58 2.49 -0.58 0.00"]}, "spin_on_all_atoms_by_element": {"HSE06": {"C": 1.0, "H": 0.0}, "DD-PBE0": {"C": 1.0, "H": 0.0}, "r²SCAN": {"C": 1.0, "H": 0.0}, "PBEsol": {"C": 1.0, "H": 0.0}}, "isotopes": {"¹³C": {"I": "1/2", "γ/2π_MHz/T": 10.708, "natural_abundance_percent": 1.07, "tests_on_radicals": {"with s-like spin": {"all_electron_a_in_HSE06_MHz": 288, "VASP's_error_percent": {"HSE06": 1, "r²SCAN": 9, "PBEsol": 5}}, "with pure p spin": {"all_electron_a_in_HSE06_MHz": 83.2, "VASP's_error_percent": {"HSE06": 5, "r²SCAN": 40, "PBEsol": 19}}, "VASP's_error_in_b_in_HSE06_percent": 3}}, "¹H": {"I": "1/2", "γ/2π_MHz/T": 42.577, "natural_abundance_percent": 99.9885, "tests_on_radicals": {"with s-like spin": {"all_electron_a_in_HSE06_MHz": 1440, "VASP's_error_percent": {"HSE06": 0, "r²SCAN": 1, "PBEsol": 0}}}}}, "about_the_shells": "No symmetry was imposed on the runs. The approximate point group has those of the crystal's operations that keep the nearby atoms within 0.07 Å (0.2 Å in a flexible network, if its bonds match), and the main spins and their couplings within 15%, in HSE06 or on a mesh if one was run. Spins and tensors are averaged over it, since the supercell and its k-point often have less symmetry than the defect. Where they split like nuclei by more than that, the group found is too low. A shell is the nuclei of one element that lie about as far from the defect's middle and whose principal values match within about 5% of the largest, by symmetry or by chance. Its values are their mean, and its place, neighbours and axis are those of one of them. Only the defect's own atoms, those with the most spin and the most strongly coupled are given, and none that lies nearly as close to the defect's image in the next cell. The values are for one frozen structure, whose spin can be gathered on fewer atoms than ESR finds. A real centre that hops or tunnels between like distortions shows their average, and one on another of the host's sites may differ.", "approximate_point_group": "Cs", "shells": [{"nucleus": "¹³C", "count": 1, "role": "the defect's own and the one with the most spin in HSE06", "place_Å": "0.31 -0.89 0.31", "neighbours": "3 C at 1.32 to 1.42 Å", "spin_on_each_atom": {"HSE06": 0.667, "DD-PBE0": 0.656, "r²SCAN": 0.671, "PBEsol": 0.608}, "spin_in_its_sphere_in_HSE06": {"s": 0.026, "p": 0.43}, "isotropic_a_MHz": {"HSE06": 87.9, "DD-PBE0": 78.8, "r²SCAN": 136, "PBEsol": 53.4}, "core's_part_of_a_in_HSE06_MHz": -94.6, "axial_b_MHz": {"HSE06": 79.7, "DD-PBE0": 79.0, "r²SCAN": 82.1, "PBEsol": 73.3}, "principal_values_in_HSE06_MHz": [247, 9.09, 7.26], "axis_of_b_in_HSE06": "-0.71 0.00 0.71"}, {"nucleus": "¹³C", "count": 1, "role": "the defect's own", "place_Å": "0.20 0.41 0.20", "from_the_nearest_atom_with_the_most_spin_Å": 1.32, "neighbours": "1 H at 1.01 Å and 3 C at 1.32 to 1.44 Å", "spin_on_each_atom": {"HSE06": 0.002, "DD-PBE0": 0.003, "r²SCAN": -0.002, "PBEsol": 0.009}, "spin_in_its_sphere_in_HSE06": {"s": -0.004, "p": -0.014}, "isotropic_a_MHz": {"HSE06": -27.4, "DD-PBE0": -25.4, "r²SCAN": -26.1, "PBEsol": -20.0}, "core's_part_of_a_in_HSE06_MHz": 2.4, "axial_b_MHz": {"HSE06": -2.36, "DD-PBE0": -2.4, "r²SCAN": -2.23, "PBEsol": -2.51}, "principal_values_in_HSE06_MHz": [-32.2, -25.6, -24.6], "axis_of_b_in_HSE06": "0.71 0.07 0.71"}, {"nucleus": "¹H", "count": 1, "role": "the defect's own", "place_Å": "-0.51 0.48 -0.51", "from_the_nearest_atom_with_the_most_spin_Å": 1.8, "neighbours": "1 C at 1.01 Å", "spin_on_each_atom": {"HSE06": 0.002, "DD-PBE0": 0.002, "r²SCAN": 0.002, "PBEsol": 0.002}, "spin_in_its_sphere_in_HSE06": {"s": 0.001}, "isotropic_a_MHz": {"HSE06": 4.31, "DD-PBE0": 3.83, "r²SCAN": 5.93, "PBEsol": 1.82}, "axial_b_MHz": {"HSE06": 6.11, "DD-PBE0": 6.02, "r²SCAN": 6.03, "PBEsol": 5.66}, "principal_values_in_HSE06_MHz": [16.5, -3.56, -0.03], "axis_of_b_in_HSE06": "-0.46 0.76 -0.46"}, {"nucleus": "¹³C", "count": 2, "place_Å": "1.30 0.88 -0.62", "from_the_nearest_atom_with_the_most_spin_Å": 2.23, "neighbours": "4 C at 1.44 to 1.58 Å", "spin_on_each_atom": {"HSE06": 0.043, "DD-PBE0": 0.043, "r²SCAN": 0.044, "PBEsol": 0.043}, "spin_in_its_sphere_in_HSE06": {"s": 0.009, "p": 0.027}, "isotropic_a_MHz": {"HSE06": 62.4, "DD-PBE0": 61.8, "r²SCAN": 66.6, "PBEsol": 61.9}, "core's_part_of_a_in_HSE06_MHz": -4.62, "axial_b_MHz": {"HSE06": 5.92, "DD-PBE0": 5.89, "r²SCAN": 6.09, "PBEsol": 5.72}, "principal_values_in_HSE06_MHz": [74.2, 57.1, 55.8], "axis_of_b_in_HSE06": "0.49 0.76 -0.44"}, {"nucleus": "¹³C", "count": 2, "place_Å": "2.15 -2.12 0.33", "from_the_nearest_atom_with_the_most_spin_Å": 2.21, "neighbours": "4 C at 1.50 to 1.56 Å", "spin_on_each_atom": {"HSE06": 0.031, "DD-PBE0": 0.031, "r²SCAN": 0.032, "PBEsol": 0.032}, "spin_in_its_sphere_in_HSE06": {"s": 0.006, "p": 0.015}, "isotropic_a_MHz": {"HSE06": 40.1, "DD-PBE0": 39.4, "r²SCAN": 42.6, "PBEsol": 37.5}, "core's_part_of_a_in_HSE06_MHz": -2.47, "axial_b_MHz": {"HSE06": 3.62, "DD-PBE0": 3.6, "r²SCAN": 3.69, "PBEsol": 3.48}, "principal_values_in_HSE06_MHz": [47.4, 36.9, 36.1], "axis_of_b_in_HSE06": "0.64 -0.61 -0.47"}, {"nucleus": "¹³C", "count": 2, "place_Å": "0.31 -2.14 -1.52", "from_the_nearest_atom_with_the_most_spin_Å": 2.21, "neighbours": "4 C at 1.49 to 1.56 Å", "spin_on_each_atom": {"HSE06": 0.029, "DD-PBE0": 0.029, "r²SCAN": 0.029, "PBEsol": 0.029}, "spin_in_its_sphere_in_HSE06": {"s": 0.005, "p": 0.014}, "isotropic_a_MHz": {"HSE06": 37.4, "DD-PBE0": 36.8, "r²SCAN": 39.5, "PBEsol": 35.1}, "core's_part_of_a_in_HSE06_MHz": -2.24, "axial_b_MHz": {"HSE06": 3.38, "DD-PBE0": 3.35, "r²SCAN": 3.42, "PBEsol": 3.25}, "principal_values_in_HSE06_MHz": [44.2, 34.4, 33.7], "axis_of_b_in_HSE06": "-0.45 0.62 0.64"}, {"nucleus": "¹³C", "count": 1, "place_Å": "-0.63 -1.41 -0.63", "from_the_nearest_atom_with_the_most_spin_Å": 1.42, "neighbours": "4 C at 1.42 to 1.61 Å", "spin_on_each_atom": {"HSE06": -0.003, "DD-PBE0": -0.001, "r²SCAN": -0.008, "PBEsol": 0.006}, "spin_in_its_sphere_in_HSE06": {"s": -0.004, "p": -0.018}, "isotropic_a_MHz": {"HSE06": -26.3, "DD-PBE0": -24.4, "r²SCAN": -27.7, "PBEsol": -19.0}, "core's_part_of_a_in_HSE06_MHz": 3.45, "axial_b_MHz": {"HSE06": -1.45, "DD-PBE0": -1.44, "r²SCAN": -1.45, "PBEsol": -1.54}, "principal_values_in_HSE06_MHz": [-29.2, -26.0, -23.7], "axis_of_b_in_HSE06": "0.03 1.00 0.03"}, {"nucleus": "¹³C", "count": 1, "place_Å": "1.25 -1.34 1.25", "from_the_nearest_atom_with_the_most_spin_Å": 1.41, "neighbours": "4 C at 1.41 to 1.58 Å", "spin_on_each_atom": {"HSE06": -0.002, "DD-PBE0": 0.0, "r²SCAN": -0.007, "PBEsol": 0.007}, "spin_in_its_sphere_in_HSE06": {"s": -0.004, "p": -0.018}, "isotropic_a_MHz": {"HSE06": -26.1, "DD-PBE0": -24.2, "r²SCAN": -27.0, "PBEsol": -18.7}, "core's_part_of_a_in_HSE06_MHz": 3.47, "axial_b_MHz": {"HSE06": -1.45, "DD-PBE0": -1.46, "r²SCAN": -1.35, "PBEsol": -1.59}, "principal_values_in_HSE06_MHz": [-29.0, -25.3, -24.1], "axis_of_b_in_HSE06": "0.01 1.00 0.01"}], "agreement_between_methods": {"about": "Each is against HSE06. The overlap is 1 − Σ|s − s′|/Σ(|s| + |s′|) over all atoms, and is 1 where their spins are the same. The counts and the mean are over the shells above that have a principal value of 5 MHz or more in HSE06, and the mean is of the changes' sizes, in the principal value whose axis lies nearest to that of HSE06's largest.", "DD-PBE0": {"overlap_of_the_atoms'_spins": 0.99, "shells_with_the_same_sign_of_a": "8 of 8", "same_strongest_shell": true, "mean_change_in_the_largest_principal_value_percent": 4}, "r²SCAN": {"overlap_of_the_atoms'_spins": 0.98, "shells_with_the_same_sign_of_a": "8 of 8", "same_strongest_shell": true, "mean_change_in_the_largest_principal_value_percent": 7}, "PBEsol": {"overlap_of_the_atoms'_spins": 0.94, "shells_with_the_same_sign_of_a": "8 of 8", "same_strongest_shell": true, "mean_change_in_the_largest_principal_value_percent": 16}}, "host_crystal": {"space_group": "Fd-3m", "primitive_cell_Å": ["0.0000 1.7799 -1.7799", "-1.7799 -1.7799 0.0000", "0.0000 1.7799 1.7799"], "supercell_matrix": [[-3, 0, 3], [-3, 0, -3], [-3, -6, -3]], "nearest_image_Å": 10.7}, "run_times": ["a rough start in PBEsol or PBEsol+U, an HSE06 relaxation, and the couplings in HSE06 and then in the three other methods, in VASP (218 atoms): 1,154 s on 16 vCPUs (Intel Xeon)."]}